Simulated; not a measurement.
{"formula": "Ti4Pd3Cu4", "space_group": "Immm", "property": "plasma frequency and Fermi velocity", "method": {"name": "r²SCAN", "program": "The DFT code and BoltzTraP2 26.3.1", "known_error": "In our tests on 28 metals, its plasma frequencies missed the measured ones by 13% in the median and were mostly too high, most of all in the magnets Fe and FeSn, at 1.7 and 2.6 times the measured."}, "notes": ["BoltzTraP2 interpolated the bands from 892 irreducible k-points. The sums over the Fermi surface are at 300 K, without spin–orbit coupling. The plasma frequency is Drude's, unscreened. All electrons are taken to have one mean free path λ, which isn't calculated. Correlations that make electrons heavier are left out.", "These are the figures of the magnetic order that is given, and can change much with that order.", "The remaining notes are on the crystal's structure and ground state.", "r²SCAN can give a metal moments that are too large, or that the real one lacks, and can choose the wrong order."], "caution": "The crystal's structure or ground state is in some doubt; see the notes after the results.", "values": {"plasma_frequency_eV": 3.6, "rms_fermi_velocity_1e5_m_per_s": 3.3, "resistivity_times_mean_free_path_1e-16_ohm_m2": 13.4, "lowest_plasma_frequency_eV": 1.04, "highest_plasma_frequency_eV": 4.59, "resistivity_times_mean_free_path_along_best_axis_1e-16_ohm_m2": 8.15, "resistivity_times_mean_free_path_along_worst_axis_1e-16_ohm_m2": 117}, "structure": {"cell": {"a": 2.861, "b": 3.588, "c": 30.272}, "sites": [["Ti", "4i", 0, 0, 0.1842], ["Ti", "4i", 0, 0, 0.45], ["Pd", "2a", 0, 0, 0], ["Pd", "4i", 0, 0, 0.3613], ["Cu", "4i", 0, 0, 0.0932], ["Cu", "4i", 0, 0, 0.2697]], "relaxed_in": "r²SCAN", "starting_structure": "a calculated one from the Alexandria database"}, "ground_state": {"method": "r²SCAN", "program": "dft", "energy_above_hull_meV_per_atom": 53, "magnetic_order": "antiferromagnetic", "kind_of_order_is_decided_in_this_method": false}, "notes_on_the_results": {"notes": ["The plasma frequency is 4.59 eV along b, 4.09 along a and 1.04 along c, with a root mean square of 3.60. On their own k-mesh, these sums have 0.64 states per eV and atom at the Fermi level.", "The resistivity times λ is 8.15 × 10⁻¹⁶ Ω m² along b, 10.9 along a and 117 along c, with a harmonic mean of 13.4.", "The remaining notes are on the crystal's structure and ground state.", "The magnetic order is undecided, since the lowest states are too close to rank with confidence."]}, "run_times": {"this_property": ["r²SCAN single point with band energies, 15 runs (22 atoms, 324 k-points, spin-polarised): from 67 s (bands at 168 k-points) to 2.3 min (bands at 160 k-points) on 16 vCPUs, summing to 28 min.", "BoltzTraP2, band interpolation and Boltzmann transport, 4 runs (22 atoms): from 4 s (40 bands, 72 irreducible k-points) to 12 s (38 bands, 892 irreducible k-points) on 4 vCPUs, summing to 28 s.", "Together these used 7.5 vCPU-hours."]}}